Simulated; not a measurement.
{"formula": "GeAs4Te7", "space_group": "P-3m1", "property": "a calculation that gave no result", "of": {"calculation": "band gap's change with temperature"}, "method": {"name": "the non-adiabatic theory of Allen, Heine and Cardona, with r²SCAN's electrons and harmonic phonons from displaced atoms in a supercell", "program": "VASP 6.6.1, and our DFT code for the ground state and the response to a field"}, "notes": ["The remaining notes are on the crystal's structure and ground state.", "The ground state's two gaps alone don't show whether spin–orbit coupling has inverted the bands.", "With spin–orbit coupling a gap in r²SCAN+rVV10 is usually too narrow, unless the bands are inverted, so it needn't be nearer the real one than the gap without."], "caution": "Some of these results are doubtful; see the notes after them.", "structure": {"cell": {"a": 4.076, "c": 23.176}, "sites": [["Ge", "1a", 0, 0, 0], ["As", "2d", "1/3", "2/3", 0.1556], ["As", "2d", "1/3", "2/3", 0.421], ["Te", "1b", 0, 0, 0.5], ["Te", "2c", 0, 0, 0.223], ["Te", "2d", "1/3", "2/3", 0.6472], ["Te", "2d", "1/3", "2/3", 0.9247]], "relaxed_in": "r²SCAN+rVV10", "starting_structure": "a calculated one from the Materials Project"}, "ground_state": {"method": "r²SCAN+rVV10", "program": "our DFT code", "energy_above_hull_meV_per_atom": 21, "magnetic_order": "none"}, "notes_on_the_results": {"notes": ["In r²SCAN it has an imaginary phonon, of 7i meV, at Γ, so there are no harmonic vibrations to average over. So soft a mode depends on the functional and the meshes, and needn't mean that the crystal distorts.", "The vibrations are calculated without rVV10, in the cell that was relaxed with it, so this may come from the calculation and not from the crystal.", "The gap is narrower than any on which the supercell's one wave vector has been tested, so that may screen the vibrations wrongly.", "The remaining notes are on the crystal's structure and ground state.", "In r²SCAN+rVV10, a gap as narrow as this crystal's is often half the real one, or less."]}, "run_times": {"this_calculation": ["Our DFT code, r²SCAN single point (12 atoms, 144 k-points): 17 s on 4 vCPUs (AMD EPYC).", "Our DFT code, r²SCAN DFPT permittivity and Born charges with their ground state (12 atoms, 144 k-points, 972-point k-mesh for the density and further k-points of its own for the field's response): 2.5 min on 16 vCPUs (AMD EPYC).", "The learned potential PET-OMAD, relaxation, and quasi-harmonic phonons in supercells (12-atom unit cell): 64 s on 4 vCPUs (Intel Xeon).", "Our DFT code, r²SCAN+rVV10 single point, 4 runs (12 atoms, 144 k-points): 14 to 16 s each on 4 vCPUs (AMD EPYC), summing to 61 s.", "Our DFT code, r²SCAN+rVV10 single point with band energies, 4 runs (12 atoms, 144 k-points, bands at 31 k-points): 9 to 15 s each on 16 vCPUs (AMD EPYC), summing to 43 s."]}}